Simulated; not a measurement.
{"formula": "CuNb2Te4", "space_group": "P3m1", "property": "optical response and colour of a metal", "method": {"name": "r²SCAN+rVV10", "program": "dft", "known_error": "In our tests on 21 metals, its reflectance near 633 nm missed the measured one by 4 percentage points in the median, but by 19 to 28 in copper, TiN and AuAl₂, and in an earlier test by 38 in VN."}, "notes": ["The spectrum is that of independent particles, without local fields or spin–orbit coupling. The free electrons' damping isn't calculated, but taken as 0.1 eV. The transitions between bands are smeared by 0.1 eV, and their lifetimes, which would smooth peaks and dips, are left out.", "A reflectance is a flat surface's at normal incidence, and the colour is that of its mirror reflection in daylight. They and ε are means over polarisations. The film is free-standing and has that mean ε, and the sunlight is AM1.5G. The sphere is far smaller than the wavelength, and a value for a range is a mean over photon energy. The dip is the lowest clear local minimum from 390 to 750 nm, and its place is only rough.", "Local fields would change ε most for light polarised perpendicular to its layers.", "The lowest plasmon is taken as the first energy at which ε₁ rises through zero with an ε₂ under 2, or under 5 if that zero is sharp. The strongest peak of energy loss can lie far higher."], "structure": {"cell": {"a": 3.765, "c": 14.209}, "sites": [["Cu", "1a", 0, 0, 0], ["Nb", "1a", 0, 0, 0.2159], ["Nb", "1b", "1/3", "2/3", 0.7017], ["Te", "1a", 0, 0, 0.5772], ["Te", "1a", 0, 0, 0.8259], ["Te", "1b", "1/3", "2/3", 0.0909], ["Te", "1b", "1/3", "2/3", 0.3417]], "relaxed_in": "r²SCAN+rVV10", "starting_structure": "a guess, made by putting other elements into a known structure and scaling its cell"}, "values": {"unscreened_plasma_energy_of_free_electrons_eV": 2.15, "least_unscreened_plasma_energy_over_polarisations_eV": 0.86, "polarisation_of_plasmon_and_onset": "across c", "lowest_plasmon_eV": 0.64, "interband_onset_eV": null, "width_of_clear_window_above_plasmon_eV": 0.57, "reflectance_percent": {"450 nm": 38, "550 nm": 43, "633 nm": 42, "650 nm": 41}, "permittivity_at_633_nm": {"ε1": 17, "ε2": 11}, "dip_in_reflectance": {"wavelength_nm": 440, "reflectance_percent": 37}, "interband_ε2": {"0.5 eV": 11, "0.75 eV": 1.8, "1 eV": 0.76, "1.25 eV": 1.6, "1.5 eV": 9.4, "2 eV": 12, "3 eV": 11, "5 eV": 8.4}, "colour_CIELAB": {"L*": 72, "a*": -2, "b*": 6, "C*": 6}, "sunlight_absorbed_by_an_opaque_piece_percent": 61, "daylight_through_a_10_nm_film_percent": 29, "width_of_hyperbolic_range_eV": 0.0, "absorption_of_a_small_sphere_in_water_um2_per_um3": {"400 to 700 nm": 8.8, "700 to 1350 nm": 1.8}, "mean_interband_ε2_from_800_to_2500_nm": 3.3}, "ground_state": {"method": "r²SCAN+rVV10", "program": "dft", "energy_above_hull_meV_per_atom": 49, "magnetic_order": "none"}, "notes_on_the_results": {"notes": ["The free electrons' plasma energy is 2.15 eV (2.6 across c and 0.9 along c). The plasmon is given for light polarised across c, where the crystal conducts best. With the transitions between bands, the lowest plasmon lies at 0.64 eV, where that polarisation's ε₁ rises through zero and ε₂, with the free electrons' part, is 3.4. With such a loss a zero counts only if its width is under a fifth of its energy, and this one's width is 0.13 eV, which depends on the assumed damping. By axis, the lowest plasmons are: 0.64 eV across c and none under 8 eV (a zero at 0.77 eV is too damped) along c.", "Up to 8 eV, the mean ε₂ of the transitions between bands has local peaks of 14 at 2.2 eV and 16 at 3.6 eV. For light polarised across c, the ε₂ of the transitions between bands is already over 1 at 0.3 eV, the lowest energy that is looked at, so no onset is given. But it falls under 1 higher up. Counting only energies below 5 eV, it stays there longest from 0.58 eV, and that stretch ends at 1.21 eV. It stays under 1 from the plasmon up to 1.21 eV, which is a clear window of 0.57 eV.", "At 633 nm, depending on the polarisation, it reflects 44% across c and 38% along c, a contrast of 6 points.", "Between 0.5 and 5 eV, a small sphere of it in water absorbs with its most prominent peak at 0.60 eV, where its cross-section for each volume is 12 μm² per μm³ and ε is −2.5 + 3.9i for the polarisation that absorbs most. By 5 eV that cross-section has risen further, to 65. The sphere's plasmon needs ε₁ near −3.5 and a small ε₂.", "From 4.75 eV to 5.70 eV, ε₁ is negative for one polarisation and positive for another, and that is the widest of several such stretches. But to count as hyperbolic it has to be larger in size than ε₂ in both, and no such range is 0.05 eV wide. Within that stretch it comes nearest at 5.51 eV, where ε is −0.41 + 5.2i across c and 0.78 + 9.9i along c.", "The remaining notes are on the crystal's structure and ground state.", "Another structure of this formula, one from the Materials Project in space group Pm, lies 31 meV per atom below the crystal."]}, "run_times": {"this_property": ["r²SCAN+rVV10 single point with independent-particle optics (7 atoms, 432 k-points, 114 bands, k·p interpolation between the k-points): 2.5 min on 4 vCPUs (Intel Xeon)."]}}